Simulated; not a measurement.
{"formula": "PtZn6Ga12", "space_group": "R-3", "property": "electric field gradients and quadrupole couplings", "method": {"name": "r²SCAN", "program": "dft", "known_error": "These runs use's own PAW data, which differ from the ground state's."}, "notes": ["The gradients are for atoms at rest. Vzz is the tensor's principal value of largest size. A coupling is the size of eQVzz/h, for the isotope's tabulated quadrupole moment Q (Stone, IAEA, INDC(NDS)-0833, 2021). A site's number counts its element's sites in the structure's order.", "Spin–orbit coupling is left out, which can move the gradients at and beside Pt. In our tests it moved some heavy elements' by next to nothing, and Bi's in Bi₂Se₃ by over half.", "We haven't compared a gradient at Pt with measurement, so the known error doesn't cover it."], "caution": "Some of these results are doubtful; see the notes after them.", "values": {"sites": {"Pt": {"Vzz_1e21_V_per_m2": 20.1, "asymmetry": 0.0, "Vzz_axis": "along c"}, "Zn": {"Vzz_1e21_V_per_m2": 3.78, "asymmetry": 0.58, "isotope": "67Zn", "quadrupole_coupling_size_MHz": 11.1, "highest_NQR_line_MHz": 3.16}, "Ga1": {"Vzz_1e21_V_per_m2": -4.72, "asymmetry": 0.08, "isotope": "69Ga", "quadrupole_coupling_size_MHz": 19.5, "highest_NQR_line_MHz": 9.76}, "Ga2": {"Vzz_1e21_V_per_m2": -7.1, "asymmetry": 0.65, "isotope": "69Ga", "quadrupole_coupling_size_MHz": 29.4, "highest_NQR_line_MHz": 15.7}}}, "structure": {"cell": {"a": 10.613, "c": 10.169}, "sites": [["Pt", "3a", 0, 0, 0], ["Zn", "18f", 0.0342, 0.1586, 0.6872], ["Ga", "18f", 0.0571, 0.2675, 0.4332], ["Ga", "18f", 0.0638, 0.2539, 0.9277]], "relaxed_in": "r²SCAN", "starting_structure": "a calculated one from the Alexandria database"}, "ground_state": {"method": "r²SCAN", "program": "dft", "energy_above_hull_meV_per_atom": 85, "magnetic_order": "none"}, "notes_on_the_results": {"notes": ["By Löwdin's projections in the DFT code, Pt's d orbitals hold 9.03 electrons, and dxy + dx²−y² − (dxz + dyz)/2 − dz² is −0.28, with z along the axis of Vzz. These counts move charge from anions to cations, so they compare only between sites with like neighbours, and to about 0.03 electron. A positive imbalance makes Vzz more positive, but uneven p orbitals, which aren't counted, often outweigh it.", "The gradient at Pt is what is left of large parts that cancel.", "At Zn, Ga1 and Ga2, a coarser mesh of k-points may change the gradient by up to a quarter, or by 0.04 × 10²¹ V/m² where it is small."]}, "run_times": {"this_property": ["r²SCAN single point with electric field gradients (19 atoms, 540 k-points): 69 s on 4 vCPUs (Intel Xeon).", "r²SCAN single point with electric field gradients on a coarser k-mesh as a check (19 atoms, 275 k-points): 56 s on 4 vCPUs (Intel Xeon).", "r²SCAN single point (19 atoms, 275 k-points): 14 s on 16 vCPUs (AMD EPYC).", "Together these used 12 vCPU-minutes."]}}